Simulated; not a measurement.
{"step": "CH2N* → CH2* + N*", "face": "Mo₃Si(110)", "about": "Part of a network of reactions for the thermal atomic layer deposition of Mo3Si on itself. The slab was cut from the crystal at rev-vdW-DF2's lattice (a = 4.891 Å), and is 6.7 Å thick, with its lowest 44% of atoms held and Si outermost. In rev-vdW-DF2 it had the lowest surface energy of 15 endings of 5 low-index faces that aren't polar, each in its smallest cell, at chemical potentials midway between those of the film's equilibria with its two neighbouring solids. In rev-vdW-DF2's tests of this slab with Cl, CO and an adatom, a finer k-mesh than the energies' moved an energy of adsorption by up to 0.008 eV (0.5%), a wider cell (where the site was the same) by 0.005 eV (0.3%), and more held layers by 0.05 eV (3.1%), where the percentages are of those energies' mean size.", "method": "Plane-wave PAW DFT in our DFT code. rev-vdW-DF2 made the structures and vibrations, from starts that learned potentials proposed, and r²SCAN+rVV10, optB88-vdW and RPBE are single points on those structures. optB88-vdW is close kin to rev-vdW-DF2, so their agreement shows little, and RPBE has no dispersion, so it binds large fragments too weakly. A star marks what is adsorbed. Each fragment is alone in its cell on a clean face, where a film that grows is crowded and rough. Energies are electronic, with no zero-point energy unless they say so. The slab is Mo48Si24, with its lowest 32 atoms held, in a cell of 1.35 nm² by 22.5 Å, with a dipole correction. Its k-mesh is 2×2 shifted for structures and 3×3 shifted for energies, which are extrapolated from a Gaussian smearing of 0.2 eV. Each energy had a search for lower electronic states. rev-vdW-DF2's also tested for a magnet, and the other methods have spin only where it found one. Wavenumbers are with the slab held still, so by the reduced mass the stretch of a bond to one of its atoms is too low, by up to about half where that atom is much the lighter. Reactants and products are each at their lowest found, and apart, from runs that aren't among those timed here. Atoms count as bonded within 1.22 times the sum of their covalent radii plus 0.1 Å, and hollows of different stacking aren't told apart.", "search": "The learned potential PET-MAD began 18 scans and 40 guesses with the bonds half made, and refined the lowest, which it also tried at 24 other places. Another learned potential climbed from 32 copies of the lowest tops. DFT tried 3 of the lowest paths, and a lower one may exist. Moves between sites and conformers are taken to be faster than the step. One calculator jumped between all these structures, which is the likely cause of any warning on its trajectory's energy.", "known_errors": ["Against 15 barriers of small molecules on Ru, Rh, Ir and NiAl, derived from measurements (three are those of functionals that match molecular beams, one of them RPBE), the mean absolute error was 0.41 eV (46% of the mean size) in rev-vdW-DF2, 0.50 (55%) in r²SCAN+rVV10, 0.35 (39%) in optB88-vdW and 0.16 (18%) in RPBE. On average rev-vdW-DF2 put the 7 from the gas 0.56 eV (77%) too low, the 5 splittings on the surface 0.29 eV (31%) too low and the 3 recombinations 0.28 eV (22%) too high. In rev-vdW-DF2, 29 differences between them of over 0.2 eV (0.87 on average) were 58% off, and 86% had the right sign. So rev-vdW-DF2 missed our pass mark (0.2 eV and 25%, with differences under 50% off and 85% right in sign). RPBE met it. Trends between faces are barely tested. No measured case had a halogen, a precursor or a large ligand, or was on Mo or a silicide.", "A random 162 steps were searched again on PET-MAD alone, about three times as hard and from another seed. In rev-vdW-DF2 its top was over 0.1 eV lower (about 14% of a typical barrier) in 24, and that much higher in 11. Only 10 of the lower ones were converged saddles that lead to the products, and those were at most 0.5 eV lower.", "As a test of the program alone, VASP made r²SCAN+rVV10 single points on the same structures for 1099 steps of smaller fragments without spin. Its barriers differed from our DFT code's by a mean 0.004 eV (0.6% of their mean size), and by at most 0.03."], "outcome": "The top is a saddle that was converged on DFT's forces, with a negative curvature along its mode. DFT relaxations from its two sides gave the structures before and after it. Those could stop at 0.05 eV/Å, so either may be a shelf and no true minimum.", "top_above_the_reactants_eV": {"rev-vdW-DF2": 1.48, "r²SCAN+rVV10": 1.51, "optB88-vdW": 1.49, "RPBE": 1.5, "range": "0.03 eV, 2% of their mean size (0.03 eV without RPBE)"}, "reaction_energy_eV": {"rev-vdW-DF2": 0.39, "r²SCAN+rVV10": 0.4, "optB88-vdW": 0.35, "RPBE": 0.36, "range": "0.05 eV, 13% of their mean size (0.05 eV without RPBE)", "signs": "agree"}, "rates": {"about": "By transition-state theory, at kT/h over the highest in free energy of the top and the two sides, with no tunnelling, diffusion or count of equivalent paths. Where two fragments meet, a constant is per site, and is to be multiplied by both coverages. The adsorbate's atoms vibrate harmonically on a rigid slab, with imaginary modes and those under 50 cm⁻¹ raised to that, which understates the entropy of what is loosely bound.", "°C": [200, 300, 400], "forward": {"rev-vdW-DF2_zero_point_change_to_the_top_eV": -0.11, "rev-vdW-DF2_prefactor_over_the_top_at_300_°C_per_s": "1.3e+13", "log10_rate_constant_per_s": {"rev-vdW-DF2": [-1.6, 1.1, 2.9], "r²SCAN+rVV10": [-1.9, 0.8, 2.7], "optB88-vdW": [-1.7, 0.9, 2.8], "RPBE": [-1.8, 0.9, 2.8], "range": [0.3, 0.3, 0.2], "range_without_RPBE": [0.3, 0.3, 0.2]}}, "backward": {"rev-vdW-DF2_zero_point_change_to_the_top_eV": -0.02, "rev-vdW-DF2_prefactor_over_the_top_at_300_°C_per_s": "8.3e+12", "log10_rate_constant_per_s": {"rev-vdW-DF2": [1.6, 3.6, 5.0], "r²SCAN+rVV10": [1.3, 3.4, 4.8], "optB88-vdW": [1.0, 3.1, 4.6], "RPBE": [1.0, 3.1, 4.6], "range": [0.6, 0.5, 0.4], "range_without_RPBE": [0.6, 0.5, 0.4]}}}, "in_rev-vdW-DF2": {"apart": {"CH2N*": "C to 1 Mo; N to 2 Mo and 1 Si", "CH2*": "C to 1 Mo and 1 Si", "N*": "N to 2 Mo and 1 Si"}, "along_the_path": {"before": {"eV_against_the_top_on_the_structures_mesh": -0.83, "parting_C1–N4_Å": 1.46, "bonded": "C to 1 Mo and 1 Si; N to 2 Mo and 1 Si"}, "top": {"eV_against_the_top_on_the_structures_mesh": 0.0, "parting_C1–N4_Å": 1.97, "bonded": "C to 1 Mo and 1 Si; N to 2 Mo and 1 Si"}, "after": {"eV_against_the_top_on_the_structures_mesh": -0.9, "parting_C1–N4_Å": 2.67, "bonded": "C to 1 Mo and 1 Si; N to 2 Mo and 1 Si"}}, "at_the_top": {"bonds_to_the_slab_Å": {"C1–Si(s)": [1.9], "C1–Mo(s)": [2.42], "N4–Si(s)": [1.81], "N4–Mo(s)": [2.01, 2.2]}, "own_bonds_Å": {"C1–H2": 1.11, "C1–H3": 1.09}, "bader_charge_e": -1.98, "bader_charges_e": {"C1": -0.73, "H2": 0.05, "H3": 0.09, "N4": -1.39}, "work_function_eV": {"clean": 4.7, "with_it": 4.54}, "d_band_centre_of_the_bonded_atoms_when_clean_eV": -0.28, "largest_move_of_a_slab_atom_Å": 0.2, "wavenumbers_cm-1": "550i 194 236 413 464 541 601 773 898 1325 2925 3059", "structure_Å": "C1 0.00 0.00 1.45; H2 -1.05 -0.04 1.81; H3 0.68 0.13 2.30; N4 0.75 1.70 0.82; Mo(s) -0.86 1.06 -0.55; Si(s) 0.63 -1.10 0.04; Mo(s) 2.16 1.33 -0.57; Si(s) 0.51 3.32 0.05"}}, "run_times": ["a search for a fragment's poses with the learned potential PET-MAD (76 atoms): 127 s on 16 vCPUs (Intel Xeon).", "a search for a step's saddles with the learned potential PET-MAD (76 atoms): 598 s on 16 vCPUs (Intel Xeon).", "rev-vdW-DF2 search for a saddle and its ends in our DFT code, with the learned potential PET-MAD choosing the steps (76 atoms): 542 s on 16 vCPUs (AMD EPYC).", "rev-vdW-DF2 relaxation of a slab in our DFT code (72 atoms): 31 s on 16 vCPUs (AMD EPYC).", "rev-vdW-DF2 single point on a slab in our DFT code, with a search for lower electronic states, 3 runs (72 to 76 atoms): 19 to 777 s each on 16 vCPUs (AMD EPYC, Intel Xeon).", "r²SCAN+rVV10 single point on a slab in our DFT code, with a search for lower electronic states, 2 runs (72 to 76 atoms): 95 to 195 s each on 16 vCPUs (AMD EPYC).", "optB88-vdW single point on a slab in our DFT code, with a search for lower electronic states, 2 runs (72 to 76 atoms): 30 to 75 s each on 16 vCPUs (AMD EPYC, Intel Xeon).", "RPBE single point on a slab in our DFT code, with a search for lower electronic states, 2 runs (72 to 76 atoms): 37 to 39 s each on 16 vCPUs (AMD EPYC).", "searches for saddles and their ends with a learned potential, and not DFT (76 atoms): 13 s on one shared H100.", "rev-vdW-DF2 force constants of an adsorbate by finite differences in our DFT code (76 atoms): 918 s on 16 vCPUs (AMD EPYC)."]}